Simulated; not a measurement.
{"formula": "Mn2TaGa", "space_group": "P4/mmm", "property": "magnetic moments under pressure", "method": {"name": "r²SCAN, from cells of slightly less and more volume with the shape and atoms relaxed, at 0 K", "program": "dft", "known_error": "In our tests of r²SCAN on three strongly magnetic metals, the net moment's fall with pressure was within 12% of the measured one in two of them, but three times too small in YFe₂, and in 29 crystals whose d ln m/d ln V was 1 or more, another meta-GGA found no magnetic order in half, and typically differed by a factor of two in the rest."}, "notes": ["r²SCAN can give V, Cr or Mn moments that are too large, or that the real metal lacks, and may then make it far too soft. In one test, on ten metals in which a third or more of the atoms were of those elements and had at least 1 μB, three bulk moduli were 24 to 43% below the measured ones, and the rest within 18%.", "The values leave out spin–orbit coupling.", "The remaining notes are on the crystal's structure and ground state.", "The magnetic orders were compared without spin–orbit coupling, which is strong on Ta, and can change which is lowest.", "r²SCAN can give a metal moments that are too large, or that the real one lacks, and can choose the wrong order."], "caution": "The crystal's structure or ground state is in some doubt; see the notes after the results.", "structure": {"cell": {"a": 4.208, "c": 3.243}, "sites": [["Mn", "2e", 0, 0.5, 0.5], ["Ta", "1a", 0, 0, 0], ["Ga", "1c", 0.5, 0.5, 0]], "relaxed_in": "r²SCAN", "starting_structure": "a calculated one from the Alexandria database"}, "values": {"log_moment_slope_with_log_volume": 1.54, "hydrostatic_bulk_modulus_GPa": 132}, "ground_state": {"method": "r²SCAN", "program": "dft", "energy_above_hull_meV_per_atom": 98, "magnetic_order": "ferrimagnetic"}, "notes_on_the_results": {"notes": ["With 2% less and more volume (steps of 0.02 in ln V), and the shape and atoms relaxed, in the same magnetic order, the pressure changes by +2.81 and −2.46 GPa, which is a bulk modulus of 132 GPa. Each 1% of volume changes a by 0.35% and c by 0.30%.", "The integral of the spin density's size, which is 1.80 μB per atom, changes by −3.00% when squeezed and by +3.14% when stretched, so d ln m/d ln V is 1.54. The net moment changes by −0.071 and +0.085 μB per formula unit.", "The remaining notes are on the crystal's structure and ground state.", "Another structure of this formula, one from the Materials Project in space group Fm-3m, lies 30 meV per atom below the crystal."]}, "run_times": {"this_property": ["r²SCAN relaxation in a fixed cell, 7 runs (4 atoms, 3,388 k-points, spin-polarised, 1 step): 8 to 14 s each on 16 vCPUs (AMD EPYC), summing to 82 s."]}}